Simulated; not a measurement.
{"step": "CoH(PF3)4* → CoH(PF3)3* + PF3*", "covered_by": "CH3*, 6 in the cell, or 4.0 a nm²", "face": "CoSi₂(111)", "about": "Part of a network of reactions for the thermal atomic layer deposition of CoSi2 on itself. The slab was cut from the crystal at rev-vdW-DF2's lattice (a = 5.349 Å), and is 10.7 Å thick, with its lowest 50% of atoms held and Si outermost. In rev-vdW-DF2 it had the lowest surface energy of 18 endings of 9 low-index faces that aren't polar, each in its smallest cell, at chemical potentials midway between those of the film's equilibria with its two neighbouring solids. In rev-vdW-DF2's tests of this slab with Cl, CO and an adatom, a finer k-mesh than the energies' moved an energy of adsorption by up to 0.02 eV (1.6%), a wider cell (where the site was the same) by 0.01 eV (1.2%), and more held layers by 0.09 eV (7.5%), where the percentages are of those energies' mean size.", "method": "Plane-wave PAW DFT in our DFT code. rev-vdW-DF2 made the structures and vibrations, from starts that learned potentials proposed, and r²SCAN+rVV10, optB88-vdW and RPBE are single points on those structures. optB88-vdW is close kin to rev-vdW-DF2, so their agreement shows little. RPBE has no dispersion, so it binds large fragments too weakly, to the slab and to each other. A star marks what is adsorbed. Energies are electronic, with no zero-point energy unless they say so. PET-MAD ran with D3 dispersion. The slab is Co48Si96, with its lowest 72 atoms held, in a cell of 1.49 nm² by 32.5 Å, with a dipole correction. Its k-mesh is 2×2 shifted for structures and 3×3 shifted for energies, which are extrapolated from a Gaussian smearing of 0.2 eV. Each energy had a search for lower electronic states. rev-vdW-DF2's also tested for a magnet, and the other methods have spin only where it found one. In a bond or a structure the slab's atoms are marked (s) and the layer's (l), and z is from the slab's highest atom under the layer alone. Atoms count as bonded within 1.22 times the sum of their covalent radii plus 0.1 Å, and hollows of different stacking aren't told apart. Wavenumbers are with the slab held still, so by the reduced mass the stretch of a bond to one of its atoms is too low, by up to about half where that atom is much the lighter. The layer is held still too, so the stretch of a heavy atom's bond to one of its light atoms can be several times too low. The layer's copies are spectators, and whatever the equation names is added to them. Every structure has that same count, which stay whole on the slab but are arranged anew, and its energy is taken against the layer alone, as its own search arranged it, which needn't be the lowest way. What is added can squeeze the spectators into the rest of a small cell, which can cost more than on a wide face at this coverage. Only a metal atom that is added, bare or in a complex, may bond to spectators, and not if one of its ligands is their like. Any other bond to one counts as another species, and so as another step. Whether such a layer would form, or last at a process's temperature, isn't tested here. Each reactant and product is at its lowest found, in a cell of its own with the whole layer. But CoH(PF3)4* was sought by landing the free molecule, so a lower form may lie behind a barrier. A path may pass through such a form, and the values still count from the given one.", "the_layer_alone_in_rev-vdW-DF2": {"copies_by_their_bonds": {"C to 1 Si": 6}}, "search": "The learned potential PET-MAD began 18 scans and 40 guesses with the bonds half made, tried tops in 112 further arrangements of the spectators, and refined the lowest. DFT tried 4 of its lowest paths, and a lower one may exist. Moves between sites, of the spectators too, are taken to be faster than the step.", "known_errors": ["Against 15 barriers of small molecules on Ru, Rh, Ir and NiAl, derived from measurements (three are those of functionals that match molecular beams, one of them RPBE), the mean absolute error was 0.41 eV (46% of the mean size) in rev-vdW-DF2, 0.50 (55%) in r²SCAN+rVV10, 0.35 (39%) in optB88-vdW and 0.16 (18%) in RPBE. On average rev-vdW-DF2 put the 7 from the gas 0.56 eV (77%) too low, the 5 splittings on the surface 0.29 eV (31%) too low and the 3 recombinations 0.28 eV (22%) too high. In rev-vdW-DF2, 29 differences between them of over 0.2 eV (0.87 on average) were 58% off, and 86% had the right sign. So rev-vdW-DF2 missed our pass mark (0.2 eV and 25%, with differences under 50% off and 85% right in sign). RPBE met it. Trends between faces are barely tested. No measured case had a halogen, a precursor or a large ligand, or was on Mo or a silicide.", "In all 26 whole reactions that were checked against tabulated enthalpies (of metal halides, carbonyls and RuO₄), all four methods put the way from the gaseous precursor to the film too far uphill, by a mean 1.6 to 1.9 eV a molecule (47% to 57% of the mean size). Their spread doesn't show this error, and how it's shared among the steps is unknown.", "That check is of clean faces. Among spectators only two values were checked, water's binding among O on Ru and CO's barrier to burning among O on Rh (with 0.44 of a layer, against the measured 0.5), and the mean absolute error was 0.18 eV (20% of the mean size) in rev-vdW-DF2, 0.33 (37%) in r²SCAN+rVV10, 0.18 (21%) in optB88-vdW and 0.27 (30%) in RPBE. These are too few for a pass.", "A lower arrangement may exist. A fragment that is no step's reactant has seldom had such a start.", "Of 161 random states and tops on covered faces, a search twice as long from another seed found one lower by over 0.1 eV for 29 (18%), by 1.12 eV at most, and only a higher one for 25. It found one for 1 of the 2 that had none.", "In 14 random cases with no spin in the narrower cells, VASP's r²SCAN+rVV10 gave the saddles' heights over their two ends within 0.008 eV of this program's on average (1.0% of their mean size), and 0.04 eV at worst."], "outcome": "The top is a saddle that was converged on DFT's forces, with a negative curvature along its mode. DFT relaxations from its two sides gave the structures before and after it. Those could stop at 0.05 eV/Å, so either may be a shelf and no true minimum.", "top_above_the_reactants_eV": {"covered": {"r²SCAN+rVV10": 2.19, "optB88-vdW": 1.81, "RPBE": 2.21}, "clean": {"rev-vdW-DF2": 1.64, "r²SCAN+rVV10": 1.9, "optB88-vdW": 1.55, "RPBE": 1.81}}, "top_above_the_free_molecule_eV": {"covered": {"r²SCAN+rVV10": 1.75, "optB88-vdW": 0.98, "RPBE": 2.92, "signs": "agree"}, "clean": {"rev-vdW-DF2": 1.09, "r²SCAN+rVV10": 1.29, "optB88-vdW": 0.8, "RPBE": 2.07}}, "rise_of_the_top_from_the_clean_face_eV": {"r²SCAN+rVV10": 0.46, "optB88-vdW": 0.18, "RPBE": 0.84, "signs": "agree"}, "rates": {"about": "By transition-state theory, at kT/h over the highest in free energy of the top and the two sides, with no tunnelling, diffusion or count of equivalent paths. Where two fragments meet, a constant is per site, and is to be multiplied by both coverages. The adsorbate's atoms vibrate harmonically on a rigid slab, with imaginary modes and those under 50 cm⁻¹ raised to that, which understates the entropy of what is loosely bound. They leave out the layer's own vibrations and the entropy of its arrangements. The products apart have no energy here, so no rise to them is counted.", "°C": [200, 300, 400], "forward": {"rev-vdW-DF2_zero_point_change_to_the_top_eV": -0.12, "rev-vdW-DF2_prefactor_over_the_top_at_300_°C_per_s": "1.9e+13", "log10_rate_constant_per_s": {"rev-vdW-DF2": [-5.5, -2.2, 0.2], "r²SCAN+rVV10": [-8.8, -4.9, -2.1], "optB88-vdW": [-4.8, -1.6, 0.7], "RPBE": [-9.1, -5.1, -2.3], "range": [4.3, 3.5, 3.0], "range_without_RPBE": [4.0, 3.3, 2.8]}}, "from_the_gas": {"about": "Of an ideal gas that is trapped at every collision, and then either leaves or takes this step, on 15 sites a nm². It assumes a free way to where the path begins, which may be a ready hole in the layer, so the real chance may be orders of magnitude lower.", "collisions_per_site_and_s_at_10_Pa": [4000.0, 3600.0, 3300.0], "log10_chance_per_collision_if_the_way_in_is_free": {"rev-vdW-DF2": [-18.7, -16.0, -14.1], "r²SCAN+rVV10": [-22.4, -19.1, -16.7], "optB88-vdW": [-14.2, -12.3, -10.9], "RPBE": [-34.8, -29.4, -25.5], "range": [20.6, 17.1, 14.6], "range_without_RPBE": [8.2, 6.8, 5.8]}}}, "in_rev-vdW-DF2": {"apart": {"CoH(PF3)4*": "it lies clear of the slab"}, "along_the_path": {"before": {"eV_against_the_top_on_the_structures_mesh": -1.57, "parting_Co1–P3_Å": 2.07, "bonded": "it lies clear of the slab"}, "top": {"eV_against_the_top_on_the_structures_mesh": 0.0, "parting_Co1–P3_Å": 3.36, "bonded": "H to 1 Si"}, "after": {"eV_against_the_top_on_the_structures_mesh": -1.78, "parting_Co1–P3_Å": 5.89, "bonded": "Co to 1 Co and 1 Si; H to 1 Co"}}, "at_the_top": {"bonds_to_the_slab_Å": {"H18–Si(s)": [1.8]}, "own_bonds_Å": {"F2–P3": 1.61, "P3–F4": 1.59, "P3–F5": 1.59, "Co1–P7": 2.1, "F6–P7": 1.58, "P7–F8": 1.59, "P7–F9": 1.58, "Co1–P11": 2.04, "F10–P11": 1.6, "P11–F12": 1.6, "P11–F13": 1.58, "Co1–P15": 2.05, "F14–P15": 1.61, "P15–F16": 1.58, "P15–F17": 1.6, "Co1–H18": 1.61}, "bader_charge_e": -0.69, "bader_charges_e": {"Co1": 0.08, "F2": -0.81, "P3": 2.29, "F4": -0.79, "F5": -0.79, "F6": -0.79, "P7": 2.3, "F8": -0.79, "F9": -0.79, "F10": -0.81, "P11": 2.29, "F12": -0.81, "F13": -0.79, "F14": -0.82, "P15": 2.26, "F16": -0.79, "F17": -0.82}, "work_function_eV": {"the_layer_alone": 4.39, "with_it": 5.27}, "wavenumbers_cm-1": "36i 8 10 22 24 33 37 41 47 52 53 63 64 76 78 83 100 127 165 172 180 200 205 211 300 308 316 321 329 339 341 350 360 364 379 447 485 487 497 542 564 723 736 740 757 770 778 792 799 801 815 831 856 1380", "to_the_nearest_spectators_Å": ["F2–H(l) 2.32", "F2–H(l) 2.59", "F10–H(l) 2.61"], "structure_Å": "Co1 0.00 0.00 3.45; F2 -3.79 3.08 2.88; P3 -2.60 2.13 3.38; F4 -3.40 1.56 4.63; F5 -1.77 3.27 4.11; F6 -1.21 1.09 6.24; P7 -0.90 -0.17 5.34; F8 -2.28 -0.93 5.51; F9 -0.10 -0.97 6.44; F10 2.78 1.39 3.27; P11 1.25 1.60 3.68; F12 1.08 3.00 2.92; F13 1.53 2.20 5.12; F14 0.26 -3.22 2.99; P15 0.93 -1.82 3.44; F16 1.54 -2.37 4.79; F17 2.27 -2.00 2.58; H18 0.38 0.12 1.89; Si(s) -0.11 0.29 0.16; H(l) -6.03 3.45 2.34; H(l) -2.63 5.33 2.33; H(l) 4.92 0.43 2.13"}}, "notes": ["In RPBE the reactant lies above the free molecule at this structure, so barriers and rates from that state mean little there."], "run_times": ["a search for a fragment's layers with the learned potential PET-MAD (224 atoms): 6,232 s on 16 vCPUs (AMD EPYC).", "anneals by molecular dynamics, and relaxations with a learned potential, and not DFT (168 atoms): 100 s on one shared H100.", "relaxations with a learned potential, and not DFT (168 atoms): 1 s on one shared H100.", "rev-vdW-DF2 relaxation of a slab in our DFT code, 5 runs (168 atoms): 196 to 982 s each on 16 vCPUs (AMD EPYC, Intel Xeon).", "rev-vdW-DF2 single point on a slab in our DFT code, with a search for lower electronic states, 3 runs (168 atoms): 81 to 915 s each on 16 vCPUs (AMD EPYC, Intel Xeon).", "a search for a fragment's poses with the learned potential PET-MAD (162 atoms): 2,260 s on 16 vCPUs (Intel Xeon).", "a search for a step's saddles with the learned potential PET-MAD, 2 runs (162 to 186 atoms): 4,463 to 6,336 s each on 16 vCPUs (Intel Xeon).", "a search for a fragment's poses among spectators with the learned potential PET-MAD (186 atoms): 1,836 s on 16 vCPUs (Intel Xeon).", "rev-vdW-DF2 search for a saddle and its ends in our DFT code, with the learned potential PET-MAD choosing the steps (186 atoms): 12,489 s on 16 vCPUs (Intel Xeon).", "r²SCAN+rVV10 single point on a slab in our DFT code, with a search for lower electronic states, 2 runs (168 to 186 atoms): 334 to 653 s each on 16 vCPUs (AMD EPYC, Intel Xeon).", "optB88-vdW single point on a slab in our DFT code, with a search for lower electronic states, 2 runs (168 to 186 atoms): 110 to 118 s each on 16 vCPUs (AMD EPYC).", "RPBE single point on a slab in our DFT code, with a search for lower electronic states, 2 runs (168 to 186 atoms): 176 to 203 s each on 16 vCPUs (Intel Xeon).", "a run of our DFT code that needed more memory (186 atoms): 496 s on 16 vCPUs (Intel Xeon).", "rev-vdW-DF2 single point on a slab in our DFT code, with a search for lower electronic states (186 atoms): 328 s on 32 vCPUs (AMD EPYC).", "rev-vdW-DF2 force constants of an adsorbate by finite differences in our DFT code, 3 runs (186 atoms): 1,313 to 1,891 s each on 16 vCPUs (AMD EPYC, Intel Xeon)."]}